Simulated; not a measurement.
{"formula": "Mg4Co7As6", "space_group": "Im-3m", "property": "relaxed structure and formation energy", "method": {"name": "r²SCAN", "program": "dft", "known_error": "On magnetic metals in our tests, it missed measured formation enthalpies by 0.08 eV per atom and volumes by 2% on average. Its competing phases and elements may have used any of our builds. Put on one zero, their energies agreed within 0.13 meV per atom in nine of ten, but about one magnetic run in fifty ended in another state."}, "notes": ["A learned potential took the relaxation's first steps, and DFT finished it. No distortion of lower symmetry was looked for, except any that an order of spins or orbitals brings, so the crystal may be unstable against one.", "The hull is built from a list of measured and predicted phases of these elements, in the same method. Most of those were relaxed by a learned potential and then loosely by DFT, which in a few left the potential's cell as it was.", "In our tests the cohesive energies of 22 transition metals missed by 0.4 eV per atom on average, and a compound carries its elements' errors in proportion.", "The states at the Fermi level are averaged over about 0.1 eV.", "A label such as Co1 counts that element's sites, in the structure's order.", "Our list of phases has no other structure of this formula, so none was compared.", "r²SCAN puts the magnetic metals Cr, Fe and Co too low in energy beside many of their compounds, so one that has been made can seem unstable, most of all where that element is among its competing phases. In our tests, the formation energies of CoSb, Co₂P, Zr₂Co, HfCo₂, FeGe, FeSi and Cr₃Si lay about 0.1 to 0.2 eV per atom above measured ones, but those of Pt's alloys with Cr or Fe (CrPt₃, FePt, FePt₃ and Fe₃Pt) lay about as far below.", "r²SCAN can give a metal moments that are too large, or that the real one lacks, and can choose the wrong order."], "caution": "Some of these results are doubtful; see the notes after them.", "structure": {"cell": {"a": 7.727}, "sites": [["Mg", "8c", 0.25, 0.25, 0.25], ["Co", "2a", 0, 0, 0], ["Co", "12d", 0.25, 0, 0.5], ["As", "12e", 0.3154, 0, 0]], "relaxed_in": "r²SCAN", "before_relaxation": {"source": "a guess, made by putting other elements into another crystal's structure, and relaxing or resizing it with learned potentials", "space_group": "Im-3m", "cell": {"a": 7.694}, "sites": [["Mg", "8c", 0.25, 0.25, 0.25], ["Co", "2a", 0, 0, 0], ["Co", "12d", 0.25, 0, 0.5], ["As", "12e", 0.3186, 0, 0]]}}, "values": {"formation_energy_eV_per_atom": -0.315, "energy_above_hull_meV_per_atom": 78, "cohesive_energy_eV_per_atom": 3.68, "band_gap_eV": 0.0, "states_at_fermi_level_per_eV_per_atom": 0.26, "unenhanced_sommerfeld_coefficient_mJ_per_K2_per_mol_of_atoms": 0.61, "density_g_per_cm3": 6.91, "volume_Å3_per_atom": 13.57, "magnetic_order": "ferrimagnetic", "kind_of_order_is_decided_in_this_method": false, "net_moment_μB_per_formula_unit": 0.31, "dimensions_of_bonding": 3, "is_polar": false, "nearest_neighbours_Å": {"Co–As": 2.4, "Mg–Co": 2.73}, "neighbours": {"Mg": "6 Co at 2.73 Å and 6 As at 2.78 Å [MgAs₆ octahedron, angles 77 to 103°]", "Co1": "6 As at 2.44 Å [CoAs₆ octahedron]", "Co2": "4 As at 2.40 Å, 4 Mg at 2.73 Å and 4 Co at 2.73 Å", "As": "5 Co (4 at 2.40 and 1 at 2.44 Å) and 4 Mg at 2.78 Å"}, "shortest_distances_of_other_pairs_Å": {"Mg–Mg": 3.86}, "lowest_mixture_of_other_formulas": [{"formula": "Mg3As2", "space_group": "Ia-3", "share_of_atoms": 0.392, "formation_energy_eV_per_atom": -0.794, "structure_is_from": "the Materials Project"}, {"formula": "Co", "share_of_atoms": 0.314}, {"formula": "CoAs2", "space_group": "P2_1/c", "share_of_atoms": 0.294, "formation_energy_eV_per_atom": -0.277, "structure_is_from": "the Materials Project"}], "energy_above_that_mixture_meV_per_atom": 78}, "notes_on_the_results": {"notes": ["Through its 6 As, Mg shares faces with 2 Co, edges with 6 Mg and 6 Co, and corners with 6 Mg (Mg–As–Mg 159°) and 12 Co. Through its 6 As, Co1 shares faces with 8 Mg, and corners with 24 Co (Co–As–Co 126°). Through its 4 As, Co2 shares edges with 4 Mg and 6 Co, and corners with 8 Mg and 4 Co (Co–As–Co 126°).", "The formation energy is relative to hcp Mg, ferromagnetic fcc Co (lower in r²SCAN than its usual form) and black As (not its usual form).", "The relaxed crystal is itself among the listed phases, one built by analogy with a form of Mg₄Rh₇As₆.", "The magnetic order is undecided, since the lowest states are too close to rank with confidence.", "A non-collinear magnetic order, of which none was calculated, is likely to be lower.", "In its magnetic order, a distortion strains the crystal by up to 0.3%, which is averaged out in the structure that is given.", "Its electrons could fill whole bands, but these overlap the next by at least 0.86 eV."]}, "run_times": {"relaxation_and_ground_state": ["The learned potential PET-OMat, first guess at the structure, which DFT may not use (17 atoms): 11 s on 4 vCPUs (AMD EPYC).", "r²SCAN single point, 5 runs (17 atoms): from 9 s (6×6×6 k-mesh, light settings) to 21 s (6×6×6 k-mesh, spin-polarised, light settings) on 4 vCPUs (AMD EPYC), summing to 82 s.", "r²SCAN single point, 20 runs (spin-polarised): from 10 s (17 atoms, 6×6×6 k-mesh, light settings) to 62 s (34 atoms, 256 k-points) on 16 vCPUs (AMD EPYC), summing to 7.7 min.", "r²SCAN relaxation, 5 runs (spin-polarised): from 11 s (17 atoms, 6×6×6 k-mesh, 2 steps) to 62 s (34 atoms, 5×5×5 k-mesh, 5 steps) on 16 vCPUs (AMD EPYC), summing to 2.2 min.", "r²SCAN single point (17 atoms, 4×4×4 k-mesh, spin-polarised): 7.2 min on 4 vCPUs (AMD EPYC).", "r²SCAN single point with band energies (17 atoms, 8×8×8 k-mesh, bands at 94 k-points, spin-polarised): 40 s on 16 vCPUs (AMD EPYC).", "Together these used 3.4 vCPU-hours."]}}